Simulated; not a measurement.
{"formula": "Ni5B2P", "space_group": "I4/mcm", "property": "relaxed structure and formation energy", "method": {"name": "r²SCAN", "program": "dft", "known_error": "On alloys and other crystals with few anions or none in our tests, it missed measured formation enthalpies by 0.05 eV per atom and volumes by 1.5% on average. Its competing phases and elements may have used any of our builds. Put on one zero, their energies agreed within 0.13 meV per atom in nine of ten, but about one magnetic run in fifty ended in another state."}, "notes": ["A learned potential took the relaxation's first steps, and DFT finished it. No distortion of lower symmetry was looked for, except any that an order of spins or orbitals brings, so the crystal may be unstable against one.", "The hull is built from a list of measured and predicted phases of these elements, in the same method. Most of those were relaxed by a learned potential and then loosely by DFT, which in a few left the potential's cell as it was.", "In our tests the cohesive energies of 22 transition metals missed by 0.4 eV per atom on average, and a compound carries its elements' errors in proportion.", "The states at the Fermi level are averaged over about 0.1 eV.", "A label such as Ni1 counts that element's sites, in the structure's order.", "Our list of phases has no other structure of this formula, so none was compared."], "structure": {"cell": {"a": 5.361, "c": 10.249}, "sites": [["Ni", "4c", 0, 0, 0], ["Ni", "16l", 0.1728, 0.6728, 0.1405], ["B", "8h", 0.3797, 0.8797, 0], ["P", "4a", 0, 0, 0.25]], "relaxed_in": "r²SCAN", "before_relaxation": {"source": "a guess, made by putting other elements into another crystal's structure, and relaxing or resizing it with learned potentials", "space_group": "I4/mcm", "cell": {"a": 5.371, "c": 10.182}, "sites": [["Ni", "4c", 0, 0, 0], ["Ni", "16l", 0.1718, 0.6718, 0.1407], ["B", "8h", 0.381, 0.881, 0], ["P", "4a", 0, 0, 0.25]]}}, "values": {"formation_energy_eV_per_atom": -0.357, "energy_above_hull_meV_per_atom": 32, "cohesive_energy_eV_per_atom": 5.24, "band_gap_eV": 0.0, "states_at_fermi_level_per_eV_per_atom": 0.44, "unenhanced_sommerfeld_coefficient_mJ_per_K2_per_mol_of_atoms": 1.03, "density_g_per_cm3": 7.8, "volume_Å3_per_atom": 9.2, "magnetic_order": "none", "dimensions_of_bonding": 3, "is_polar": false, "nearest_neighbours_Å": {"B–B": 1.82, "Ni–B": 2.13, "Ni–P": 2.28}, "neighbours": {"Ni1": "4 B at 2.14 Å, 8 Ni at 2.45 Å and 2 P at 2.56 Å [NiB₄P₂ octahedron]", "Ni2": "3 B (1 at 2.13 and 2 at 2.15 Å), 2 P at 2.28 Å and 4 Ni (2 at 2.45, 1 at 2.53 and 1 at 2.62 Å)", "B": "1 B at 1.82 Å and 8 Ni (2 at 2.13, 2 at 2.14 and 4 at 2.15 Å)", "P": "10 Ni (8 at 2.28 and 2 at 2.56 Å)"}, "lowest_mixture_of_other_formulas": [{"formula": "Ni6BP2", "space_group": "P-62m", "share_of_atoms": 0.562, "formation_energy_eV_per_atom": -0.472, "structure_is_by_analogy": true}, {"formula": "Ni4B3", "space_group": "Pnma", "share_of_atoms": 0.438, "formation_energy_eV_per_atom": -0.283, "structure_is_from": "the Materials Project"}], "energy_above_that_mixture_meV_per_atom": 32}, "notes_on_the_results": {"notes": ["The formation energy is relative to ferromagnetic fcc Ni, α-rhombohedral B and black P (measured enthalpies usually start from red P or else from white P, which lies higher).", "The relaxed crystal is itself among the listed phases, one built by analogy with a form of Fe₅B₂P.", "No lower state came from starting with parallel spins."]}, "run_times": {"relaxation_and_ground_state": ["The learned potential PET-OMat, first guess at the structure, which DFT may not use (16 atoms): 12 s on 4 vCPUs (AMD EPYC).", "r²SCAN single point, 5 runs (16 atoms): from 10 s (245 k-points, light settings) to 22 s (600 k-points) on 4 vCPUs (AMD EPYC), summing to 79 s.", "r²SCAN relaxation, 2 runs (16 atoms): 11 s (245 k-points, 8 steps) and 17 s (600 k-points, 6 steps) on 16 vCPUs (AMD EPYC).", "r²SCAN single point with band energies (16 atoms, 288 k-points, bands at 153 k-points): 14 s on 16 vCPUs (AMD EPYC).", "Together these used 17 vCPU-minutes."]}}